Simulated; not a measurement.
{"formula": "C31H16BF13N2", "space_group": "P1", "property": "band gap", "method": {"name": "HSE06, without phonons or spin–orbit coupling, but for the values that name the coupling", "program": "dft", "known_error": ""}, "structure": {"cell": {"a": 7.189, "b": 9.824, "c": 9.965, "alpha": 92.05, "beta": 100.52, "gamma": 109.82}, "sites": [["C", "1a", 0, 0, 0], ["C", "1a", 0.0101, 0.9021, 0.7983], ["C", "1a", 0.0367, 0.5251, 1.0026], ["C", "1a", 0.0635, 0.0871, 0.1326], ["C", "1a", 0.0894, 0.4132, 0.9502], ["C", "1a", 0.0977, 0.8889, 0.6868], ["C", "1a", 0.1787, 0.2625, 0.3807], ["C", "1a", 0.1985, 0.6495, 0.0929], ["C", "1a", 0.237, 0.3541, 0.515], ["C", "1a", 0.2496, 0.1091, 0.2195], ["C", "1a", 0.2936, 0.9793, 0.6813], ["C", "1a", 0.3065, 0.1959, 0.3431], ["C", "1a", 0.3703, 0.8763, 0.4583], ["C", "1a", 0.4186, 0.9759, 0.586], ["C", "1a", 0.5864, 0.1603, 0.755], ["C", "1a", 0.6011, 0.0882, 0.635], ["C", "1a", 0.6284, 0.7297, 0.7247], ["C", "1a", 0.692, 0.4043, 0.8867], ["C", "1a", 0.7405, 0.2881, 0.8374], ["C", "1a", 0.7451, 0.5658, 0.3512], ["C", "1a", 0.7844, 0.7124, 0.336], ["C", "1a", 0.8025, 0.9056, 0.9408], ["C", "1a", 0.806, 0.841, 0.8162], ["C", "1a", 0.8207, 0.5253, 0.4756], ["C", "1a", 0.8389, 0.5221, 0.9695], ["C", "1a", 0.8973, 0.8156, 0.4457], ["C", "1a", 0.9424, 0.2962, 0.8669], ["C", "1a", 0.937, 0.6307, 0.5825], ["C", "1a", 0.9334, 0.1516, 0.1734], ["C", "1a", 0.9775, 0.7779, 0.5706], ["C", "1a", 0.9916, 0.2401, 0.2959], ["H", "1a", 0.2435, 0.4154, 0.9765], ["H", "1a", 0.2584, 0.8953, 0.3787], ["H", "1a", 0.3105, 0.7617, 0.4753], ["H", "1a", 0.3498, 0.0581, 0.1901], ["H", "1a", 0.4499, 0.2116, 0.4103], ["H", "1a", 0.5063, 0.8945, 0.4167], ["H", "1a", 0.4905, 0.7234, 0.7595], ["H", "1a", 0.5385, 0.4019, 0.8595], ["H", "1a", 0.6111, 0.7537, 0.6181], ["H", "1a", 0.641, 0.622, 0.7259], ["H", "1a", 0.6726, 0.8866, 0.9869], ["H", "1a", 0.7308, 0.1198, 0.5873], ["H", "1a", 0.7887, 0.1351, 0.1072], ["H", "1a", 0.8, 0.6115, 1.0072], ["H", "1a", 0.8915, 0.2914, 0.3251], ["H", "1a", 0.9826, 0.2081, 0.8276], ["B", "1a", 0.3492, 0.0942, 0.9286], ["N", "1a", 0.1241, 0.9981, 0.9133], ["N", "1a", 0.4011, 0.0938, 0.7834], ["F", "1a", 0.12, 0.292, 0.6039], ["F", "1a", 0.1304, 0.7533, 0.1328], ["F", "1a", 0.2192, 0.4861, 0.5008], ["F", "1a", 0.282, 0.6064, 0.2093], ["F", "1a", 0.3514, 0.7146, 0.0296], ["F", "1a", 0.3783, 0.2323, 0.985], ["F", "1a", 0.4295, 0.3795, 0.5787], ["F", "1a", 0.4728, 0.0338, 0.0124], ["F", "1a", 0.6374, 0.4655, 0.2475], ["F", "1a", 0.7149, 0.7529, 0.2171], ["F", "1a", 0.7837, 0.3853, 0.4921], ["F", "1a", 0.9276, 0.9551, 0.4297], ["F", "1a", 1.0117, 0.588, 0.6989]], "relaxed_in": "r²SCAN+rVV10", "starting_structure": "a measured one from the Crystallography Open Database"}, "values": {"band_gap_eV": 2.04, "gap_type": "direct", "valence_top_at": "Γ", "conduction_bottom_at": "Γ", "least_direct_gap_eV": 2.04, "band_gap_with_spin_orbit_eV": 2.04}, "ground_state": {"method": "r²SCAN+rVV10", "program": "dft", "energy_above_hull_meV_per_atom": 312, "band_gap_eV": 1.62, "magnetic_order": "none"}, "notes_on_the_results": {"notes": ["Spin–orbit coupling doesn't change the gap in r²SCAN on this structure, and so is taken not to change HSE06's."]}, "run_times": {"this_property": ["HSE06 single point with band energies (63 atoms, 18 k-points, bands at 6 k-points): 81 s on 32 vCPUs (Intel Xeon).", "r²SCAN single point, 2 runs (63 atoms): 23 s (18 k-points) and 66 s (72 k-points) on 16 vCPUs (Intel Xeon).", "r²SCAN single point with band energies, 2 runs (63 atoms, 18 k-points): 23 s (bands at 7 k-points) and 94 s (bands at 76 k-points) on 16 vCPUs (Intel Xeon).", "r²SCAN+SOC single point with band energies (63 atoms, 18 k-points, with a search for the band edges over many further k-points): 5.8 min on 16 vCPUs (Intel Xeon).", "Together these used 3.2 vCPU-hours.", "Of these, the runs added for a study of the band edges with spin–orbit coupling (methods run: r²SCAN, r²SCAN+SOC) used 2.5 vCPU-hours.", "A calculation may also rest on runs that weren't added for it."]}}